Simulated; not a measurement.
{"property": "capture of carriers at a defect's level", "host": "4H-SiC", "formula": "SiC", "space_group": "P6_3mc", "defect": "Ge on a site of Si next to Si on a site of C", "symbol": "Ge_Si–Si_C", "level": "(+1/0)", "lies_on": "the hexagonal site of Si and the quasi-cubic site of C", "series": ["Capture at the levels of Ge_Si–Si_C in 4H-SiC", "Capture at the (+1/0) level of Ge_Si in 4H-SiC, alone and with a neighbouring defect", "Capture at the (+1/0) level of Si_C in 4H-SiC, alone and with a neighbouring defect"], "method": "Every value is calculated by DFT, and not measured, in our plane-wave PAW DFT code. Each is under its method's name: the screened hybrid HSE06; DD-r²SCAN, which is r²SCAN with a share of 1/ε∞ = 0.151 of unscreened exact exchange; the middle-range hybrid HISS; or plain r²SCAN, whose gap is too narrow. The cell has 160 sites, on r²SCAN's lattice, with a shifted 2×2×2 k-mesh and smooth cutoffs centred on 390 eV (HSE06, DD-r²SCAN, HISS and r²SCAN). Each charge's start came from a search of many sites, shapes and spins in r²SCAN and HSE06, on an earlier build. HSE06 relaxed those starts. To find two states that a downhill path joins, one charge's structure is then given the other charge and relaxed. Each method relaxed both states at those spins, and followed each along the line through the minima, with closed shells kept unpolarised. Lower electronic states were searched for at both minima's structures, and not at the other points. The points take a looser SCF tolerance than the default, which moved a test's energy by under 0.2 meV. Where the carrier leaves its orbital on the defect, the difference of the two curves is extended as a straight line. Levels have Kumagai and Oba's correction (Phys. Rev. B 89, 195205), and count from that method's own band edges. The ions beyond the cell are added, as a second vibration that a point charge displaces, to the relaxation energies, Huang–Rhys factors, light, barriers and cross-sections. Cross-sections follow Alkauskas, Yan and Van de Walle (Phys. Rev. B 90, 075202), on each method's anharmonic curves. All take HSE06's electron–phonon coupling with the bands within 26 meV of the edge, uncorrected for the cell's charge, and a point charge's Sommerfeld factor at HSE06's harmonic mean mass. That analysis is by our own code. There is no spin–orbit coupling, dispersion term, vibrational entropy or narrowing of the gap by vibrations.", "lab_check": {"result": "This kind missed most of the marks that were set before it was compared with measurements. Only its levels passed. The figures are HSE06's, mostly for Si, Ge and GaN, and no gate oxide or silicon nitride was checked.", "levels": "Passed in HSE06 and DD-r²SCAN, and missed in the other two. 55 of 57 were found, and missed by 0.13 eV on average (10% of the gap), and by up to 0.67. DD-r²SCAN's missed by 0.13, HISS's by 0.18 and r²SCAN's by 0.28. Differences within a host missed by 0.14 eV, which is 90% of their mean size, though those over 0.2 eV had the right sign in 93% of pairs. The only three in oxides (Ga₂O₃ and ZnO) were all about 0.4 eV too shallow (34 to 71% of their depth). HSE06's gaps of GaN and AlN are 8% too narrow, and the other hybrids' 5 to 16% too wide. Oxides' gaps may be further off.", "relaxation_energies": "Missed. 20 were too large by 0.17 eV on average (53% of the measured mean), as an offset and not a factor, and the other hybrids' were larger still. In GaN about 0.07 eV of that comes from how the measured ones are defined. Changes within a host were good to 28%, and those over 0.1 eV had the right sign in 96% of pairs. Ten phonon energies were 37% too low, largely as they leave out the ions beyond the cell.", "light": "Missed. All 16 energies were too low, by 0.45 eV on average (17%; DD-r²SCAN's missed by 12% and HISS's by 11%) and by up to 1.3 in ZnO, though changes over 0.2 eV within a host all had the right sign. Ten widths in GaN were within 11% on average, but their order was unreliable.", "cross_sections": "Missed badly. 30 of 44 got a value. The 16 that release under three times their relaxation energy were off by a median factor of 10, and by up to 10⁵. The other 14 were off by a median factor of about 6,000, and by up to 10¹⁰ or more, nearly all too low, as were all 7 at attractive centres.", "barriers": "Missed. The cross-sections' own had a value for only 11, which missed by 0.02 eV on average, or as much as their size. Of the 16 classical barriers on the curves, 8 were under 0.1 eV, and the rest were 0.12 to 2.3 eV. So a high barrier or a small cross-section here doesn't show that the real capture is slow."}, "known_error": "A random sample, of 69 levels of 25 defects, was repeated in HSE06 in a cell about twice as large, at one k-point. In gaps over 2 eV the levels moved by 0.3% of the gap on average, the relaxation energies by 1.5% of their mean and the barriers by 5% of theirs. In narrower gaps those were 1.3%, 7% and 27%, the last mostly in a few cases. Cross-sections typically moved under twofold, but at worst by over 10⁵ (in Ge). By the later, fuller set of those repeats, about one in nine distances between the minima, and one in seven Huang–Rhys factors, moved by 10% or more. Searching 26 crossings in all coordinates changed their barriers by about 20% of their mean, and lowered 5 by over 0.1 eV. In a small cell, VASP's HSE06 repeated 172 sums of the two relaxation energies to 0.3% of their mean in the wider gaps, and to 0.5% in the narrower. In one more it ended in another electronic state, and was 55% higher. A barrier that rests on an extended curve is rough. Searching 61 defects again, with three times the random moves, found a lower state at 7 of their 183 stable charges (4%).", "definitions": "Q is the mass-weighted distance along the straight line from the higher charge's minimum (x = 0) to the lower's (x = 1). A charge's relaxation energy is its energy at the other's structure above its own minimum. Its phonon energy is from the cell's curvature along Q about that minimum, and its Huang–Rhys factor counts the phonons in its relaxation. A barrier on the curves is the least classical energy at which the two states meet, with the carrier at its band's edge. Tunnelling or a crossing off the line can make a real activation energy far lower, and a repulsive centre's field adds to it. Marcus's is (released − λ)²/4λ, for the mean relaxation energy λ, where the two are within twofold. A capture is inverted if it releases more than the final charge's relaxation energy. Light's energies are vertical ones, between the level and that band's edge. They're given where they lie in the gap and both charges keep the carrier on the defect, and don't show that it glows. A width is at half height, for a Gaussian. It takes one vibration along the line for all those in the cell, and so is narrower than they would give wherever soft and stiff ones both take part. A cross-section is for direct capture by many phonons alone, into one final structure, and is the coefficient over √(3kT/m), with the density-of-states mass. It leaves out capture through excited or hydrogen-like states, other vibrations, Auger capture and light, so a real one can be far larger. The carrier is taken to be in its band, though many oxides trap holes by themselves. A host's atom between the sites, with an empty site beside it, has sometimes just swung aside by about 1 Å, with its bonds whole. A small v is a vacancy.", "notes_with_values_in_HSE06_unless_they_name_another_method": ["Some of these results are doubtful; see the notes after them."], "band_gap_eV": {"HSE06": 3.14, "DD-r²SCAN": 3.5, "HISS": 3.68, "r²SCAN": 2.61}, "level_above_valence_band_eV": {"HSE06": 0.3, "DD-r²SCAN": 0.42, "HISS": 0.44, "r²SCAN": 0.06}, "distance_between_the_minima_u½Å": {"HSE06": 0.76, "DD-r²SCAN": 0.75, "HISS": 0.81, "r²SCAN": 0.63}, "longest_move_of_an_atom_Å": {"HSE06": 0.05, "DD-r²SCAN": 0.05, "HISS": 0.06, "r²SCAN": 0.04}, "part_of_each_relaxation_energy_from_ions_beyond_the_cell_eV": 0.09, "states": [{"charge": 1, "net_spin_μB": 1, "structure_in_HSE06": "One Ge lies on a 4-fold site of Si, with 3 C at 1.93 to 1.96 Å and 1 Si at 2.21 Å. One Si lies on a 4-fold site of C, with 3 Si at 2.16 to 2.24 Å and 1 Ge at 2.21 Å. Those two atoms are 2.21 Å apart.", "relaxation_energy_eV": {"HSE06": 0.3, "DD-r²SCAN": 0.3, "HISS": 0.37, "r²SCAN": 0.19}, "phonon_energy_meV": {"HSE06": 56, "DD-r²SCAN": 57, "HISS": 60, "r²SCAN": 52}, "Huang_Rhys_factor": {"HSE06": 4.5, "DD-r²SCAN": 4.5, "HISS": 5.4, "r²SCAN": 2.6}}, {"charge": 0, "net_spin_μB": 0, "structure_in_HSE06": "One Ge lies on a 4-fold site of Si, with 3 C at 1.94 to 1.95 Å and 1 Si at 2.18 Å. One Si lies on a 4-fold site of C, with 3 Si at 2.15 Å and 1 Ge at 2.18 Å. Those two atoms are 2.18 Å apart.", "relaxation_energy_eV": {"HSE06": 0.36, "DD-r²SCAN": 0.36, "HISS": 0.44, "r²SCAN": 0.27}, "phonon_energy_meV": {"HSE06": 64, "DD-r²SCAN": 65, "HISS": 69, "r²SCAN": 63}, "Huang_Rhys_factor": {"HSE06": 5.0, "DD-r²SCAN": 4.9, "HISS": 5.8, "r²SCAN": 3.6}}], "electron_capture": {"reaction": "Ge_Si–Si_C(+1) + e⁻ → Ge_Si–Si_C(0)", "centre": "attractive", "energy_released_eV": {"HSE06": 2.84, "DD-r²SCAN": 3.08, "HISS": 3.24, "r²SCAN": 2.55}, "barrier_on_the_curves_eV": {"HSE06": "over 2.5", "DD-r²SCAN": "over 2.5", "HISS": "over 2.5", "r²SCAN": "over 2.5"}, "Marcus's_barrier_eV": {"HSE06": "over 2.5", "DD-r²SCAN": "over 2.5", "HISS": "over 2.5", "r²SCAN": "over 2.5"}, "emitted_light_eV": {"HSE06": 2.48, "DD-r²SCAN": 2.72, "HISS": 2.8, "r²SCAN": 2.28}, "its_width_at_0_K_eV": {"HSE06": 0.4, "DD-r²SCAN": 0.4, "HISS": 0.44, "r²SCAN": 0.36}, "absorbed_light_that_frees_the_carrier_eV": {"DD-r²SCAN": 3.38, "HISS": 3.6}, "doubts_on_the_cross_section": "In HSE06 the capture releases over three times its relaxation energy, where one vibration gives far too little, and other routes usually take over. An attractive centre often captures much faster through its hydrogen-like states.", "direct_multiphonon_cross_section_at_300_K_cm²": {"HSE06": "under 1e-24", "DD-r²SCAN": "under 1e-24", "HISS": "under 1e-24", "r²SCAN": "under 1e-24"}, "in_HSE06": {"coupling_eV_per_u½Å": 0.003, "coupling_taken_at": "Ge_Si–Si_C(0)", "Sommerfeld_factor_at_300_K": 9.5}}, "hole_capture": {"reaction": "Ge_Si–Si_C(0) + h⁺ → Ge_Si–Si_C(+1)", "centre": "neutral", "energy_released_eV": {"HSE06": 0.3, "DD-r²SCAN": 0.42, "HISS": 0.44, "r²SCAN": 0.06}, "barrier_rests_on_an_extended_curve_in": "DD-r²SCAN and HISS", "barrier_on_the_curves_eV": {"HSE06": 0.0, "DD-r²SCAN": 0.02, "HISS": 0.0, "r²SCAN": 0.03}, "Marcus's_barrier_eV": {"HSE06": 0.0, "DD-r²SCAN": 0.01, "HISS": 0.0, "r²SCAN": 0.03}, "emitted_light_eV": {"DD-r²SCAN": 0.12, "HISS": 0.08}, "absorbed_light_that_frees_the_carrier_eV": {"HSE06": 0.66, "DD-r²SCAN": 0.78, "HISS": 0.88, "r²SCAN": 0.33}, "doubts_on_the_cross_section": "A value over 2.6e-14 cm² passes what s-wave scattering allows at 300 K, so it only shows that the capture is very fast.", "direct_multiphonon_cross_section_at_300_K_cm²": {"HSE06": 3.7e-14, "DD-r²SCAN": 2.8e-14, "HISS": 3.3e-14, "r²SCAN": 1.6e-14}, "its_range_among_the_hybrids_in_decades": 0.1, "in_HSE06": {"coupling_eV_per_u½Å": 0.11, "coupling_taken_at": "Ge_Si–Si_C(+1)", "Sommerfeld_factor_at_300_K": 1.0, "coefficient_at_300_K_cm³_per_s": 3.4e-07, "cross_section_cm²": {"150 K": 5.3e-14, "450 K": 2.9e-14}, "its_activation_energy_near_300_K_eV": -0.01}}, "agreement_between_methods": {"the_level_lies": {"in the gap's lower half": "HSE06, DD-r²SCAN, HISS and r²SCAN"}, "the_lower_barrier_on_the_curves_is": {"the hole's": "HSE06, DD-r²SCAN, HISS and r²SCAN"}, "the_electron's_capture_is": {"inverted": "HSE06, DD-r²SCAN, HISS and r²SCAN"}, "the_hole's_capture_is": {"not inverted": "HSE06 and r²SCAN", "inverted": "DD-r²SCAN and HISS"}, "range_of_λ_among_the_hybrids_as_percent_of_its_mean": 20}, "atoms_in_HSE06": {"orbital_that_takes_the_carrier": "By Löwdin's projections at x = 0.5 and one k-point, which can make like atoms differ, it has 24% on Si1 (mostly p), 12% on Si4 (mostly p), 8% on C4 (mostly p) and 6% on C3 (mostly p), and 8% on the half of the atoms that is furthest from the defect.", "bonds_and_near_distances_that_change_most_Å_from_+1_to_0": ["Si4–Si1 2.237 → 2.145", "Si5–C4 1.904 → 1.855", "Si6–C5 1.896 → 1.861", "Si4–C6 1.844 → 1.879", "C5–Si4 1.844 → 1.872", "Ge1–Si1 2.208 → 2.182"], "columns": "atom | place at x = 0, in Å from the defect's middle | move to x = 1, in Å | moments at x = 0 and 1, in μB", "nearest_atoms": ["Ge1 | 0.04 1.03 0.40 | -0.04 -0.01 -0.02 | 0.05 0.00", "Si1 | -0.04 -1.03 -0.40 | 0.04 -0.01 0.03 | 0.22 0.00", "C1 | 1.64 1.77 -0.36 | -0.01 -0.01 0.00 | 0.01 0.00", "C2 | 0.01 0.83 2.32 | 0.00 0.00 -0.01 | 0.01 0.00", "C3 | -1.62 1.74 -0.36 | -0.01 0.02 0.00 | 0.06 0.00", "Si2 | 0.02 -0.99 -2.56 | -0.02 0.01 0.03 | 0.01 0.00", "Si3 | -1.77 -2.03 0.41 | 0.01 0.03 -0.02 | 0.02 0.00", "Si4 | 1.80 -2.00 0.42 | -0.04 0.01 -0.03 | 0.14 0.00", "C4 | 1.54 -3.67 -0.34 | 0.04 -0.04 0.01 | 0.08 0.00", "C5 | 3.13 -0.97 -0.34 | 0.03 -0.01 0.01 | 0.05 0.00", "C6 | 1.57 -1.88 2.24 | 0.01 -0.01 0.01 | 0.04 0.00", "Si5 | 3.10 -4.56 0.30 | 0.00 -0.01 -0.01 | 0.03 0.00", "Si6 | 4.67 -1.87 0.30 | 0.00 0.00 0.00 | 0.02 0.00"]}, "curves_in_HSE06": {"columns": "x | Q in u½Å | the cell's energy in eV above its own minimum, of Ge_Si–Si_C(+1) | of Ge_Si–Si_C(0). Brackets mark a point that the curve leaves out, as one charge's electrons are changing their state there or before it, and a dash one that wasn't obtained.", "points": ["-3.54 | -2.68 | 2.585 | 4.743", "-2.56 | -1.94 | 1.390 | 3.080", "-1.66 | -1.26 | 0.594 | 1.794", "-0.80 | -0.61 | 0.139 | 0.853", "0.00 | 0.00 | 0.000 | 0.273", "0.25 | 0.19 | 0.014 | 0.155", "0.50 | 0.38 | 0.055 | 0.070", "0.75 | 0.57 | 0.122 | 0.018", "1.00 | 0.76 | 0.212 | 0.000", "1.71 | 1.29 | (0.460) | 0.146", "2.42 | 1.84 | – | 0.611", "3.13 | 2.37 | – | 1.412", "3.86 | 2.92 | – | 2.614"]}, "host_crystal": {"primitive_cell_Å": ["3.0779 0.0000 0.0000", "-1.5390 2.6655 0.0000", "0.0000 0.0000 10.0772"], "supercell_matrix": [[0, 4, 0], [2, -1, -1], [-5, -2, 0]], "nearest_image_Å": 12.3, "means_over_directions_in_r²SCAN": {"optical_permittivity": 6.64, "static_permittivity": 10.0, "mean_longitudinal_optical_phonon_meV": 121}, "masses_of_one_band_and_valley_in_HSE06": {"electron": {"density_of_states": 0.35, "harmonic_mean": 0.34}, "hole": {"density_of_states": 1.6, "harmonic_mean": 0.68}}}, "notes_on_the_results": {"notes_with_values_in_HSE06_unless_they_name_another_method": ["The search for starts, in HSE06 or r²SCAN, met a state well under its own lowest Ge_Si–Si_C(+1), at this charge or another, in which the host had rearranged further or another defect had formed. That state wasn't taken as a start.", "The search for starts, in HSE06 or r²SCAN, met a state well under its own lowest Ge_Si–Si_C(0), at this charge or another, in which the host had rearranged further or another defect had formed. That state wasn't taken as a start.", "In HISS the carrier changes its orbital on the defect between the minima. The curves keep to one orbital, so barriers beyond that change are less sure."]}, "run_times": ["HSE06 relaxation and search for lower electronic states in our DFT code, 3 runs (160 atoms): 19 to 41 s each on one H100.", "HSE06 in our DFT code: both charges' relaxations, the points of both curves, and the searches for lower electronic states (160 atoms): 174 s on one H100.", "HSE06 relaxation of the perfect supercell, and band edges in the primitive cell, in our DFT code (160 atoms): 12 s on one H200.", "HSE06 electron–phonon couplings with the band edges in our DFT code (160 atoms): 109 s on one H100.", "DD-r²SCAN in our DFT code: both charges' relaxations, the points of both curves, and the searches for lower electronic states (160 atoms): 241 s on one H100.", "DD-r²SCAN relaxation of the perfect supercell, and band edges in the primitive cell, in our DFT code (160 atoms): 15 s on one H100.", "HISS in our DFT code: both charges' relaxations, the points of both curves, and the searches for lower electronic states (160 atoms): 212 s on one H100.", "HISS relaxation of the perfect supercell, and band edges in the primitive cell, in our DFT code (160 atoms): 33 s on one H200.", "r²SCAN in our DFT code: both charges' relaxations, the points of both curves, and the searches for lower electronic states (160 atoms): 727 s on 32 vCPUs (Intel Xeon 6975P-C).", "r²SCAN relaxation of the perfect supercell, and band edges in the primitive cell, in our DFT code (160 atoms): 17 s on 32 vCPUs (AMD EPYC)."]}